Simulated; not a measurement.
{"series": "O going under Ru(10-15)", "what_changes": "the coverage", "about": "These values are gathered from the members' own records, and the series may have further members that aren't given here. A pair of members is compared in the methods that have both. The methods disagree on it if two put it in opposite orders, each by more than any stated margin, and it's otherwise too close to tell if one is within that margin. Signs are counted likewise. A percentage is null where the mean size is within the margin. Agreement between methods doesn't show that they're right.", "quantities": [{"quantity": "the shallow state's energy over that on the face, in eV", "methods_and_checks": ["Plane-wave PAW DFT in VASP 6.6.1, with its usual datasets at 450 eV. rev-vdW-DF2 made the structures, from the proposals of the learned potential PET-MAD. RPBE, BEEF-vdW and r²SCAN+rVV10 are single points on those, with all lengths scaled to each one's own lattice. The face is an ideal one, in a small cell with no other defect, and energies are electronic unless they say otherwise. The shallow zone is the first 2 to 3 Å under the face, and the deep one the next as many. The values are for one atom going under, while any others stay on the face. Our check against measurements, mostly quoted ones, had only lone atoms in pure metals, with no halogen and only two on a lattice site. It added the interstitials' zero-point energies. For the deepest H's energy against the enthalpy of solution in the bulk, in 14 cases (H), rev-vdW-DF2 was off by a mean 0.11 eV (24% of their mean size), and by 21% in the changes between them, which met our mark. The first figure is 42% in RPBE, 52% in BEEF-vdW and 23% in r²SCAN+rVV10. For the face's state against the deepest, beside the enthalpy of segregation, in 15 cases (C, S, Si and H), rev-vdW-DF2 was off by a mean 0.29 eV (23% of their mean size), and by 56% in the changes between them, which missed our mark. The first figure is 25% in RPBE, 25% in BEEF-vdW and 30% in r²SCAN+rVV10. Those on a lattice site were off by 0.70 eV (50%) and 0.75 eV (79%), against measurements that we had marked beforehand as weak. For the barriers against measured ones, most of which are of diffusion in the bulk and were set beside the inner hop's, in 15 cases (C, H, N and O), rev-vdW-DF2 was off by a mean 0.24 eV (18% of their mean size), and by 34% in the changes between them, which missed our mark. The first figure is 17% in RPBE, 19% in BEEF-vdW and 19% in r²SCAN+rVV10."], "members": [{"member": "1.0 on each nm²", "rev-vdW-DF2": 2.88, "RPBE": 3.04, "BEEF-vdW": 2.88, "r²SCAN+rVV10": 2.92}, {"member": "4.9 on each nm²", "rev-vdW-DF2": 2.12, "RPBE": 2.12, "BEEF-vdW": 1.98, "r²SCAN+rVV10": 2.14}, {"member": "9.9 on each nm²", "note": "The shallow state isn't the lowest that was found. A structure with a further guest on another site lies 0.56 eV lower, in rev-vdW-DF2 on the structures' mesh, and such structures weren't sought for themselves.", "rev-vdW-DF2": 2.42, "RPBE": 2.6, "BEEF-vdW": 2.38, "r²SCAN+rVV10": 2.45}, {"member": "14.8 on each nm²", "rev-vdW-DF2": 1.65, "RPBE": 1.64, "BEEF-vdW": 1.48, "r²SCAN+rVV10": 1.66}], "agreement": {"margin": 0.05, "all methods": {"on_each_member's_sign": {"agree": 4, "disagree": 0}, "on_each_pair's_order": {"agree": 6, "disagree": 0}}, "RPBE against rev-vdW-DF2": {"on_each_member's_sign": {"agree": 4, "disagree": 0}, "on_each_pair's_order": {"agree": 6, "disagree": 0}, "mean_difference": 0.0825, "mean_absolute_difference_as_percent_of_the_mean_size": 3.9, "mean_absolute_difference_in_changes_between_members_as_percent_of_their_mean_size": 18.3}, "BEEF-vdW against rev-vdW-DF2": {"on_each_member's_sign": {"agree": 4, "disagree": 0}, "on_each_pair's_order": {"agree": 6, "disagree": 0}, "mean_difference": -0.0875, "mean_absolute_difference_as_percent_of_the_mean_size": 3.9, "mean_absolute_difference_in_changes_between_members_as_percent_of_their_mean_size": 15.3}, "r²SCAN+rVV10 against rev-vdW-DF2": {"on_each_member's_sign": {"agree": 4, "disagree": 0}, "on_each_pair's_order": {"agree": 6, "disagree": 0}, "mean_difference": 0.025, "mean_absolute_difference_as_percent_of_the_mean_size": 1.1, "mean_absolute_difference_in_changes_between_members_as_percent_of_their_mean_size": 2.5}}}, {"quantity": "the deep state's energy over that on the face, in eV", "methods_and_checks": ["Plane-wave PAW DFT in VASP 6.6.1, with its usual datasets at 450 eV. rev-vdW-DF2 made the structures, from the proposals of the learned potential PET-MAD. RPBE, BEEF-vdW and r²SCAN+rVV10 are single points on those, with all lengths scaled to each one's own lattice. The face is an ideal one, in a small cell with no other defect, and energies are electronic unless they say otherwise. The shallow zone is the first 2 to 3 Å under the face, and the deep one the next as many. The values are for one atom going under, while any others stay on the face. Our check against measurements, mostly quoted ones, had only lone atoms in pure metals, with no halogen and only two on a lattice site. It added the interstitials' zero-point energies. For the deepest H's energy against the enthalpy of solution in the bulk, in 14 cases (H), rev-vdW-DF2 was off by a mean 0.11 eV (24% of their mean size), and by 21% in the changes between them, which met our mark. The first figure is 42% in RPBE, 52% in BEEF-vdW and 23% in r²SCAN+rVV10. For the face's state against the deepest, beside the enthalpy of segregation, in 15 cases (C, S, Si and H), rev-vdW-DF2 was off by a mean 0.29 eV (23% of their mean size), and by 56% in the changes between them, which missed our mark. The first figure is 25% in RPBE, 25% in BEEF-vdW and 30% in r²SCAN+rVV10. Those on a lattice site were off by 0.70 eV (50%) and 0.75 eV (79%), against measurements that we had marked beforehand as weak. For the barriers against measured ones, most of which are of diffusion in the bulk and were set beside the inner hop's, in 15 cases (C, H, N and O), rev-vdW-DF2 was off by a mean 0.24 eV (18% of their mean size), and by 34% in the changes between them, which missed our mark. The first figure is 17% in RPBE, 19% in BEEF-vdW and 19% in r²SCAN+rVV10."], "members": [{"member": "1.0 on each nm²", "rev-vdW-DF2": 4.03, "RPBE": 4.19, "BEEF-vdW": 4.06, "r²SCAN+rVV10": 4.12}, {"member": "4.9 on each nm²", "rev-vdW-DF2": 3.79, "RPBE": 3.79, "BEEF-vdW": 3.7, "r²SCAN+rVV10": 3.89}, {"member": "9.9 on each nm²", "note": "The shallow state isn't the lowest that was found. A structure with a further guest on another site lies 0.56 eV lower, in rev-vdW-DF2 on the structures' mesh, and such structures weren't sought for themselves.", "rev-vdW-DF2": 2.97, "RPBE": 2.95, "BEEF-vdW": 2.93, "r²SCAN+rVV10": 3.04}, {"member": "14.8 on each nm²", "rev-vdW-DF2": 2.65, "RPBE": 2.66, "BEEF-vdW": 2.63, "r²SCAN+rVV10": 2.76}], "agreement": {"margin": 0.05, "all methods": {"on_each_member's_sign": {"agree": 4, "disagree": 0}, "on_each_pair's_order": {"agree": 6, "disagree": 0}}, "RPBE against rev-vdW-DF2": {"on_each_member's_sign": {"agree": 4, "disagree": 0}, "on_each_pair's_order": {"agree": 6, "disagree": 0}, "mean_difference": 0.0375, "mean_absolute_difference_as_percent_of_the_mean_size": 1.4, "mean_absolute_difference_in_changes_between_members_as_percent_of_their_mean_size": 11.1}, "BEEF-vdW against rev-vdW-DF2": {"on_each_member's_sign": {"agree": 4, "disagree": 0}, "on_each_pair's_order": {"agree": 6, "disagree": 0}, "mean_difference": -0.03, "mean_absolute_difference_as_percent_of_the_mean_size": 1.3, "mean_absolute_difference_in_changes_between_members_as_percent_of_their_mean_size": 7.7}, "r²SCAN+rVV10 against rev-vdW-DF2": {"on_each_member's_sign": {"agree": 4, "disagree": 0}, "on_each_pair's_order": {"agree": 6, "disagree": 0}, "mean_difference": 0.0925, "mean_absolute_difference_as_percent_of_the_mean_size": 2.8, "mean_absolute_difference_in_changes_between_members_as_percent_of_their_mean_size": 2.6}}}, {"quantity": "the barrier from the face to the shallow state, in eV", "methods_and_checks": ["Plane-wave PAW DFT in VASP 6.6.1, with its usual datasets at 450 eV. rev-vdW-DF2 made the structures, from the proposals of the learned potential PET-MAD. RPBE, BEEF-vdW and r²SCAN+rVV10 are single points on those, with all lengths scaled to each one's own lattice. The face is an ideal one, in a small cell with no other defect, and energies are electronic unless they say otherwise. The shallow zone is the first 2 to 3 Å under the face, and the deep one the next as many. The values are for one atom going under, while any others stay on the face. Our check against measurements, mostly quoted ones, had only lone atoms in pure metals, with no halogen and only two on a lattice site. It added the interstitials' zero-point energies. For the deepest H's energy against the enthalpy of solution in the bulk, in 14 cases (H), rev-vdW-DF2 was off by a mean 0.11 eV (24% of their mean size), and by 21% in the changes between them, which met our mark. The first figure is 42% in RPBE, 52% in BEEF-vdW and 23% in r²SCAN+rVV10. For the face's state against the deepest, beside the enthalpy of segregation, in 15 cases (C, S, Si and H), rev-vdW-DF2 was off by a mean 0.29 eV (23% of their mean size), and by 56% in the changes between them, which missed our mark. The first figure is 25% in RPBE, 25% in BEEF-vdW and 30% in r²SCAN+rVV10. Those on a lattice site were off by 0.70 eV (50%) and 0.75 eV (79%), against measurements that we had marked beforehand as weak. For the barriers against measured ones, most of which are of diffusion in the bulk and were set beside the inner hop's, in 15 cases (C, H, N and O), rev-vdW-DF2 was off by a mean 0.24 eV (18% of their mean size), and by 34% in the changes between them, which missed our mark. The first figure is 17% in RPBE, 19% in BEEF-vdW and 19% in r²SCAN+rVV10."], "members": [{"member": "4.9 on each nm²", "rev-vdW-DF2": 2.19, "RPBE": 2.16, "BEEF-vdW": 2.04, "r²SCAN+rVV10": 2.23}, {"member": "9.9 on each nm²", "note": "The shallow state isn't the lowest that was found. A structure with a further guest on another site lies 0.56 eV lower, in rev-vdW-DF2 on the structures' mesh, and such structures weren't sought for themselves.", "rev-vdW-DF2": 2.43, "RPBE": 2.65, "BEEF-vdW": 2.38, "r²SCAN+rVV10": 2.45}, {"member": "14.8 on each nm²", "rev-vdW-DF2": 2.34, "RPBE": 2.2, "BEEF-vdW": 2.12, "r²SCAN+rVV10": 2.39}], "agreement": {"margin": 0.05, "all methods": {"on_each_member's_sign": {"agree": 3, "disagree": 0}, "on_each_pair's_order": {"agree": 2, "disagree": 0, "too_close_to_tell": 1}}, "RPBE against rev-vdW-DF2": {"on_each_member's_sign": {"agree": 3, "disagree": 0}, "on_each_pair's_order": {"agree": 2, "disagree": 0, "too_close_to_tell": 1}, "mean_difference": 0.0167, "mean_absolute_difference_as_percent_of_the_mean_size": 5.6, "mean_absolute_difference_in_changes_between_members_as_percent_of_their_mean_size": 150.0}, "BEEF-vdW against rev-vdW-DF2": {"on_each_member's_sign": {"agree": 3, "disagree": 0}, "on_each_pair's_order": {"agree": 3, "disagree": 0}, "mean_difference": -0.14, "mean_absolute_difference_as_percent_of_the_mean_size": 6.0, "mean_absolute_difference_in_changes_between_members_as_percent_of_their_mean_size": 70.8}, "r²SCAN+rVV10 against rev-vdW-DF2": {"on_each_member's_sign": {"agree": 3, "disagree": 0}, "on_each_pair's_order": {"agree": 3, "disagree": 0}, "mean_difference": 0.0367, "mean_absolute_difference_as_percent_of_the_mean_size": 1.6, "mean_absolute_difference_in_changes_between_members_as_percent_of_their_mean_size": 12.5}}}, {"quantity": "the barrier from the shallow state to the deep state, in eV", "methods_and_checks": ["Plane-wave PAW DFT in VASP 6.6.1, with its usual datasets at 450 eV. rev-vdW-DF2 made the structures, from the proposals of the learned potential PET-MAD. RPBE, BEEF-vdW and r²SCAN+rVV10 are single points on those, with all lengths scaled to each one's own lattice. The face is an ideal one, in a small cell with no other defect, and energies are electronic unless they say otherwise. The shallow zone is the first 2 to 3 Å under the face, and the deep one the next as many. The values are for one atom going under, while any others stay on the face. Our check against measurements, mostly quoted ones, had only lone atoms in pure metals, with no halogen and only two on a lattice site. It added the interstitials' zero-point energies. For the deepest H's energy against the enthalpy of solution in the bulk, in 14 cases (H), rev-vdW-DF2 was off by a mean 0.11 eV (24% of their mean size), and by 21% in the changes between them, which met our mark. The first figure is 42% in RPBE, 52% in BEEF-vdW and 23% in r²SCAN+rVV10. For the face's state against the deepest, beside the enthalpy of segregation, in 15 cases (C, S, Si and H), rev-vdW-DF2 was off by a mean 0.29 eV (23% of their mean size), and by 56% in the changes between them, which missed our mark. The first figure is 25% in RPBE, 25% in BEEF-vdW and 30% in r²SCAN+rVV10. Those on a lattice site were off by 0.70 eV (50%) and 0.75 eV (79%), against measurements that we had marked beforehand as weak. For the barriers against measured ones, most of which are of diffusion in the bulk and were set beside the inner hop's, in 15 cases (C, H, N and O), rev-vdW-DF2 was off by a mean 0.24 eV (18% of their mean size), and by 34% in the changes between them, which missed our mark. The first figure is 17% in RPBE, 19% in BEEF-vdW and 19% in r²SCAN+rVV10."], "members": [{"member": "9.9 on each nm²", "note": "The shallow state isn't the lowest that was found. A structure with a further guest on another site lies 0.56 eV lower, in rev-vdW-DF2 on the structures' mesh, and such structures weren't sought for themselves.", "rev-vdW-DF2": 2.07, "RPBE": 1.82, "BEEF-vdW": 1.98, "r²SCAN+rVV10": 2.18}, {"member": "14.8 on each nm²", "rev-vdW-DF2": 2.47, "RPBE": 2.42, "BEEF-vdW": 2.49, "r²SCAN+rVV10": 2.65}], "agreement": {"margin": 0.05, "all methods": {"on_each_member's_sign": {"agree": 2, "disagree": 0}, "on_each_pair's_order": {"agree": 1, "disagree": 0}}, "RPBE against rev-vdW-DF2": {"on_each_member's_sign": {"agree": 2, "disagree": 0}, "on_each_pair's_order": {"agree": 1, "disagree": 0}, "mean_difference": -0.15, "mean_absolute_difference_as_percent_of_the_mean_size": 6.6, "mean_absolute_difference_in_changes_between_members_as_percent_of_their_mean_size": 50.0}, "BEEF-vdW against rev-vdW-DF2": {"on_each_member's_sign": {"agree": 2, "disagree": 0}, "on_each_pair's_order": {"agree": 1, "disagree": 0}, "mean_difference": -0.035, "mean_absolute_difference_as_percent_of_the_mean_size": 2.4, "mean_absolute_difference_in_changes_between_members_as_percent_of_their_mean_size": 27.5}, "r²SCAN+rVV10 against rev-vdW-DF2": {"on_each_member's_sign": {"agree": 2, "disagree": 0}, "on_each_pair's_order": {"agree": 1, "disagree": 0}, "mean_difference": 0.145, "mean_absolute_difference_as_percent_of_the_mean_size": 6.4, "mean_absolute_difference_in_changes_between_members_as_percent_of_their_mean_size": 17.5}}}]}